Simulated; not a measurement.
{"formula": "Ti2WAl", "space_group": "Fm-3m", "property": "optical response and colour of a metal", "method": {"name": "r²SCAN", "program": "dft", "known_error": "In our tests on 21 metals, its reflectance near 633 nm missed the measured one by 4 percentage points in the median, but by 19 to 28 in copper, TiN and AuAl₂, and in an earlier test by 38 in VN."}, "notes": ["The spectrum is that of independent particles, without local fields or spin–orbit coupling. The free electrons' damping isn't calculated, but taken as 0.1 eV. The transitions between bands are smeared by 0.1 eV, and their lifetimes, which would smooth peaks and dips, are left out.", "A reflectance is a flat surface's at normal incidence, and the colour is that of its mirror reflection in daylight. They and ε are means over polarisations. The film is free-standing and has that mean ε, and the sunlight is AM1.5G. The sphere is far smaller than the wavelength, and a value for a range is a mean over photon energy. The dip is the lowest clear local minimum from 390 to 750 nm, and its place is only rough.", "The lowest plasmon is taken as the first energy at which ε₁ rises through zero with an ε₂ under 2, or under 5 if that zero is sharp. The strongest peak of energy loss can lie far higher. Over 8 eV ε₁ often grazes zero, so the plasmon can be many eV wide, and another zero could have counted. Its energy hasn't been tested against measurement."], "caution": "The crystal's structure or ground state is in some doubt; see the notes after the results.", "structure": {"cell": {"a": 6.337}, "sites": [["Ti", "8c", 0.25, 0.25, 0.25], ["W", "4a", 0, 0, 0], ["Al", "4b", 0.5, 0.5, 0.5]], "relaxed_in": "r²SCAN", "starting_structure": "a calculated one from the Materials Project"}, "values": {"unscreened_plasma_energy_of_free_electrons_eV": 3.58, "lowest_plasmon_eV": 18.86, "interband_onset_eV": null, "reflectance_percent": {"450 nm": 53, "550 nm": 55, "633 nm": 57, "650 nm": 58}, "permittivity_at_633_nm": {"ε1": 0.85, "ε2": 26}, "dip_in_reflectance": {"wavelength_nm": 400, "reflectance_percent": 47}, "interband_ε2": {"0.5 eV": 12, "0.75 eV": 20, "1 eV": 56, "1.25 eV": 46, "1.5 eV": 39, "2 eV": 26, "3 eV": 16, "5 eV": 10}, "colour_CIELAB": {"L*": 79, "a*": 2, "b*": 2, "C*": 3}, "sunlight_absorbed_by_an_opaque_piece_percent": 41, "daylight_through_a_10_nm_film_percent": 19, "absorption_of_a_small_sphere_in_water_um2_per_um3": {"400 to 700 nm": 12, "700 to 1350 nm": 3.4}, "mean_interband_ε2_from_800_to_2500_nm": 37}, "ground_state": {"method": "r²SCAN", "program": "dft", "energy_above_hull_meV_per_atom": 21, "magnetic_order": "none"}, "notes_on_the_results": {"notes": ["The mean ε₁ first rises through zero at 0.51 eV, but with an ε₂ of 21 that is too damped to count as a plasmon. The lowest zero that is sharp, or has little loss, is the plasmon at 18.86 eV.", "Up to 8 eV, the mean ε₂ of the transitions between bands has local peaks of 56 at 1.1 eV, 19 at 3.6 eV and 7.0 at 7.2 eV. It is already over 1 at 0.3 eV, the lowest energy that is looked at, so no onset is given. A clear window, in which it stays under 1 just above the plasmon, is looked for only where the plasmon lies under 5 eV.", "Between 0.5 and 5 eV, a small sphere of it in water absorbs with its most prominent peak at 4.36 eV, where its cross-section for each volume is 40 μm² per μm³ and ε is −2.1 + 11i. By 5 eV that cross-section has risen further, to 50. The sphere's plasmon needs ε₁ near −3.5 and a small ε₂.", "The remaining notes are on the crystal's structure and ground state.", "The crystal lies 21 meV per atom above another structure of this formula, one from OQMD in space group P4/mmm.", "Spin–orbit coupling takes the ground state's density of states at the Fermi level from 0.73 to 0.52 per eV per atom. So large a change may come from a sharp peak, and is then unreliable."]}, "run_times": {"this_property": ["r²SCAN single point with independent-particle optics (4 atoms, 1,024 k-points, 56 bands, k·p interpolation between the k-points): 18 s on 4 vCPUs (AMD EPYC)."]}}